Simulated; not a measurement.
{"formula": "KAsOF4", "space_group": "P2_1/c", "property": "Seebeck coefficient against doping and temperature", "of": {"carriers": "holes"}, "method": {"name": "Boltzmann equation at a constant relaxation time, on HSE06's bands with spin–orbit coupling, as our own script fitted them to its levels and r²SCAN's", "program": "The DFT code and BoltzTraP2 26.3.1", "known_error": "In our only tests with gaps over 1 eV in r²SCAN, on three oxides and TiCoSb, whose gaps reach 2.2 eV, it fell short of all 14 measured coefficients, typically by a third. Our checks add no k-points between the lines that a note describes, so a value can occasionally be off by several times what they show, above all where many bands cross near an edge, as in a supercell."}, "notes": ["Each mass is that of one parabolic band with as many holes and the same conductivity or Seebeck coefficient.", "While one sign of carrier conducts, the coefficient depends on how the relaxation time changes with energy, and not on its length. The second set of values has scattering in proportion to the density of states, which in doped crystals missed measurements by more, nearly always falling short, and sometimes had the wrong sign.", "Doping only moves the Fermi level in the static crystal's bands, which is crude at 10²¹ per cm³. Phonon drag and polarons are left out, and whether the crystal can be so doped or so heated isn't calculated.", "The remaining notes are on the crystal's structure and ground state.", "The gap of a halide in r²SCAN is typically 25 to 35% too narrow, by our tests."], "caution": "Some of these results are doubtful; see the notes after them.", "values": {"net_doping_per_cm3": [1e+18, 1e+19, 1e+20, 1e+21], "seebeck_coefficient_microvolt_per_K": {"300 K": [762, 563, 365, 166], "600 K": [816, 617, 419, 221], "900 K": [854, 655, 457, 260]}, "seebeck_coefficient_with_scattering_by_density_of_states_microvolt_per_K": {"300 K": [742, 544, 346, 148], "600 K": [825, 627, 429, 236], "900 K": [876, 677, 479, 284]}, "seebeck_coefficient_by_axis_microvolt_per_K": {"best conducting": {"300 K": [777, 579, 380, 184], "600 K": [837, 638, 440, 242], "900 K": [869, 671, 472, 274]}, "second": {"300 K": [743, 545, 346, 143], "600 K": [779, 581, 382, 179], "900 K": [816, 618, 419, 221]}, "third": {"300 K": [null, null, null, null], "600 K": [null, null, null, null], "900 K": [null, null, null, null]}}, "conductivity_over_relaxation_time_1e18_per_ohm_m_s": {"300 K": [0.0018, 0.018, 0.17, 1.6], "600 K": [0.0011, 0.011, 0.11, 1.0], "900 K": [0.00091, 0.0091, 0.09, 0.86]}, "conductivity_over_relaxation_time_by_axis_1e18_per_ohm_m_s": {"best conducting": {"300 K": [0.0028, 0.028, 0.28, 2.6], "600 K": [0.0021, 0.021, 0.21, 2.0], "900 K": [0.0018, 0.018, 0.18, 1.8]}, "second": {"300 K": [0.0024, 0.024, 0.24, 2.1], "600 K": [0.0013, 0.013, 0.13, 1.1], "900 K": [0.00085, 0.0085, 0.084, 0.76]}, "third": {"300 K": [null, null, null, null], "600 K": [null, null, null, null], "900 K": [null, null, null, null]}}, "fermi_level_below_the_valence_band_top_eV": {"300 K": [-0.18, -0.13, -0.06, 0.0], "600 K": [-0.41, -0.29, -0.17, -0.05], "900 K": [-0.65, -0.47, -0.29, -0.11]}, "conductivity_mass_in_electron_masses": {"300 K": [16, 16, 16, 18], "600 K": [25, 25, 25, 27], "900 K": [31, 31, 31, 33]}, "seebeck_mass_in_electron_masses": {"300 K": [8.0, 8.0, 7.9, 7.1], "600 K": [6.1, 6.1, 6.0, 5.7], "900 K": [5.4, 5.4, 5.4, 5.3]}, "highest_power_factor_over_relaxation_time_1e10_W_per_m_K2_s": {"300 K": 4.4, "600 K": 5.1, "900 K": 5.8}, "doping_at_that_power_factor_per_cm3": {"300 K": 7e+20, "600 K": 1e+21, "900 K": 1e+21}, "seebeck_coefficient_at_that_power_factor_microvolt_per_K": {"300 K": 192, "600 K": 221, "900 K": 260}, "gap_of_these_bands_eV": 6.4}, "structure": {"cell": {"a": 5.148, "b": 5.732, "c": 14.287, "beta": 109.79}, "sites": [["K", "4e", 0.1566, 0.1315, 0.1504], ["As", "4e", 0.4808, 0.1207, 0.418], ["O", "4e", 0.3111, 0.1112, 0.5088], ["F", "4e", 0.2455, 0.5789, 0.8367], ["F", "4e", 0.2845, 0.6585, 0.52], ["F", "4e", 0.2681, 0.157, 0.8481], ["F", "4e", 0.3426, 0.6116, 0.1684]], "relaxed_in": "r²SCAN", "starting_structure": "a measured one from the Crystallography Open Database"}, "ground_state": {"method": "r²SCAN", "program": "dft", "energy_above_hull_meV_per_atom": 0, "magnetic_order": "none"}, "notes_on_the_results": {"notes": ["The holes are so heavy that they may hop rather than move in bands, which the calculation assumes.", "The bands are r²SCAN's, corrected by a fit to HSE06's own levels at 36 k-points. Near the edges the fit misses a point that is left out of it by about 7 meV, on average.", "The bands have a gap of 6.40 eV, against a gap of 5.01 eV in r²SCAN with spin–orbit coupling.", "The sums count the calculated bands' states within 1.2 eV of the band edges, with BoltzTraP2's limit on the Fermi function's argument (fd._FD_XMAX) set to 60. For the second set, our script finds the mean squared velocity at each energy in bins of 0.005 meV, on up to eight randomly shifted k-meshes.", "BoltzTraP2 interpolated the bands from 522 k-points that symmetry leaves distinct, and misses further points near the edges by about 1 meV. The crystal's lattice planes lie up to 13.4 Å apart, so each k-point near a band edge was put on a line of 16 across the zone, at right angles to those planes. As a check, the sums were repeated with lines of half as many, and with a Fourier series that is smoother from one line to the next, each time with other random shifts. That changes the given tables of Seebeck coefficients and conductivities by 3% or less, with a coefficient's size taken as at least 86 μV/K and at most 500. Any that it changes by over 5%, or doesn't give, is null, as is an axis's coefficient wherever its conductivity is. So is any mass or power factor that rests on one, or itself changes by over 10%, or whose best doping isn't settled. The values along an axis are null wherever it conducts under 2% as well as the best, since the fit's errors of a few meV can exceed the bands' own dispersion along it.", "The values without an axis are for grains of all orientations side by side. In so low a symmetry the axes are the conductivity's principal ones, which are found anew at each doping and temperature. It can conduct under 5% as well along the third as it does at best, so the coefficient there is of little use.", "The highest power factor is sought among the dopings of 10¹⁷ to 10²¹ per cm³ that give the coefficient the carriers' own sign, and leave the Fermi level within 0.5 eV of the gap. At 600 and 900 K it is still rising at one of those limits."]}, "run_times": {"this_property": ["r²SCAN+SOC single point with band energies, 5 runs (28 atoms, 24 k-points): from 18 s (bands at 17 k-points) to 88 s (bands at 40 k-points) on 16 vCPUs, summing to 3.3 min.", "Gaussian-process model of a hybrid's correction to the bands, 3 runs: 1 s each on 4 vCPUs (Intel Xeon), summing to 3 s.", "HSE06+SOC single point with band energies, 5 runs (28 atoms, 12 k-points, bands at 6 k-points, light settings): 84 s to 2.0 min each on 32 vCPUs (Intel Xeon), summing to 8.2 min.", "r²SCAN+SOC single point with band energies, 7 runs (28 atoms, 24 k-points): from 64 s (bands at 62 k-points) to 8.8 min (bands at 63 k-points) on 16 vCPUs (Intel Xeon), summing to 22 min.", "BoltzTraP2, band interpolation and Boltzmann transport, 3 runs (28 atoms, 8 bands): from 30 s (266 irreducible k-points) to 45 s (522 irreducible k-points) on 4 vCPUs (Intel Xeon), summing to 1.9 min.", "Together these used 11 vCPU-hours."]}}